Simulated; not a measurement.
{"formula": "BeSO4", "space_group": "I-4", "property": "Seebeck coefficient against doping and temperature", "of": {"carriers": "electrons"}, "method": {"name": "Boltzmann equation at a constant relaxation time, on r²SCAN's bands with spin–orbit coupling", "program": "The DFT code and BoltzTraP2 26.3.1", "known_error": "In our only tests with gaps over 1 eV in r²SCAN, on three oxides and TiCoSb, whose gaps reach 2.2 eV, it fell short of all 14 measured coefficients, typically by a third."}, "notes": ["BoltzTraP2 interpolated the bands from 131 k-points that symmetry leaves distinct, and misses further points near the edges by about 1 meV.", "Each mass is that of one parabolic band with as many electrons and the same conductivity or Seebeck coefficient.", "The values without an axis are for grains of all orientations side by side.", "While one sign of carrier conducts, the coefficient depends on how the relaxation time changes with energy, and not on its length. The second set of values has scattering in proportion to the density of states, which in doped crystals missed measurements by more, nearly always falling short, and sometimes had the wrong sign.", "The highest power factor is sought among the dopings of 10¹⁷ to 10²¹ per cm³ that give the coefficient the carriers' own sign, and leave the Fermi level within 0.5 eV of the gap.", "Doping only moves the Fermi level in the static crystal's bands, which is crude at 10²¹ per cm³. Phonon drag and polarons are left out, and whether the crystal can be so doped or so heated isn't calculated.", "The remaining notes are on the crystal's structure and ground state.", "The gap in r²SCAN is typically 20 to 30% too narrow, by our tests."], "caution": "Some of these results are doubtful; see the notes after them.", "structure": {"cell": {"a": 4.494, "c": 6.913}, "sites": [["Be", "2a", 0, 0, 0], ["S", "2c", 0, 0.5, 0.25], ["O", "8g", 0.1371, 0.2665, 0.13]], "relaxed_in": "r²SCAN", "starting_structure": "a measured one from the Crystallography Open Database"}, "values": {"net_doping_per_cm3": [1e+18, 1e+19, 1e+20, 1e+21], "seebeck_coefficient_microvolt_per_K": {"300 K": [-426, -234, -80, null], "600 K": [-516, -320, -141, null], "900 K": [-570, -372, -185, null]}, "seebeck_coefficient_with_scattering_by_density_of_states_microvolt_per_K": {"300 K": [-377, -190, -54, null], "600 K": [-468, -273, -103, null], "900 K": [-520, -323, -141, null]}, "seebeck_coefficient_by_axis_microvolt_per_K": {"a": {"300 K": [-426, -234, -80, null], "600 K": [-516, -320, -141, null], "900 K": [-570, -372, -185, null]}, "c": {"300 K": [-426, -234, -80, null], "600 K": [-516, -320, -141, null], "900 K": [-570, -373, -186, null]}}, "conductivity_over_relaxation_time_1e18_per_ohm_m_s": {"300 K": [0.047, 0.47, 4.5, null], "600 K": [0.046, 0.45, 4.4, null], "900 K": [0.044, 0.44, 4.3, null]}, "conductivity_over_relaxation_time_by_axis_1e18_per_ohm_m_s": {"a": {"300 K": [0.047, 0.47, 4.6, null], "600 K": [0.046, 0.46, 4.5, null], "900 K": [0.045, 0.45, 4.4, null]}, "c": {"300 K": [0.046, 0.46, 4.5, null], "600 K": [0.045, 0.45, 4.4, null], "900 K": [0.044, 0.44, 4.3, null]}}, "fermi_level_above_the_conduction_band_bottom_eV": {"300 K": [-0.06, 0.0, 0.12, null], "600 K": [-0.18, -0.06, 0.11, null], "900 K": [-0.32, -0.14, 0.08, null]}, "conductivity_mass_in_electron_masses": {"300 K": [0.6, 0.6, 0.62, null], "600 K": [0.62, 0.62, 0.63, null], "900 K": [0.63, 0.64, 0.65, null]}, "seebeck_mass_in_electron_masses": {"300 K": [0.59, 0.59, 0.6, null], "600 K": [0.6, 0.6, 0.6, null], "900 K": [0.6, 0.6, 0.61, null]}, "highest_power_factor_over_relaxation_time_1e10_W_per_m_K2_s": {"300 K": 3.2, "600 K": 8.9, "900 K": 16}, "doping_at_that_power_factor_per_cm3": {"300 K": 4e+19, "600 K": 1e+20, "900 K": 2e+20}, "seebeck_coefficient_at_that_power_factor_microvolt_per_K": {"300 K": -130, "600 K": -136, "900 K": -134}, "gap_of_these_bands_eV": 7.89}, "ground_state": {"method": "r²SCAN", "program": "dft", "energy_above_hull_meV_per_atom": 0, "magnetic_order": "none"}, "notes_on_the_results": {"notes": ["The bands have a gap of 7.89 eV, against a gap of 7.89 eV without spin–orbit coupling.", "Within 0.3 eV of their bottom, the conduction bands have minima at Γ (one valley).", "A null Seebeck coefficient at one doping is where the Fermi level would lie over 0.5 eV beyond the gap, which wasn't calculated."]}, "run_times": {"this_property": ["r²SCAN+SOC single point with band energies, 2 runs (6 atoms, 5×5×5 k-mesh): 6 s (bands at 87 k-points) and 7 s (bands at 69 k-points) on 16 vCPUs (Intel Xeon).", "r²SCAN+SOC single point with band energies (6 atoms, 5×5×5 k-mesh, bands at 15 k-points): 10 s on 4 vCPUs (Intel Xeon).", "BoltzTraP2, band interpolation and Boltzmann transport (6 atoms, 8 bands, 131 irreducible k-points): 12 s on 4 vCPUs (AMD EPYC).", "BoltzTraP2, band interpolation and search for valleys (6 atoms, 8 bands, 131 irreducible k-points): 7 s on 4 vCPUs (AMD EPYC).", "Together these used 5.4 vCPU-minutes."]}}